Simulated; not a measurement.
{"formula": "NbMn3", "space_group": "R-3m", "property": "orbital make-up of the electronic states", "method": {"name": "r²SCAN, with Löwdin's projections of the states", "program": "our DFT code", "known_error": "In our tests on 61 crystals, our DFT code and VASP agreed within 0.05 eV on a centre and 1 point on a share nine times in ten, but another choice of orbitals often changes a share by 10 to 60% of itself, and typically moves a centre by 0.1 eV, or by 0.3 for an early metal's d and 0.7 for a metal's p."}, "notes": ["Our DFT code projects the states on free atoms' orbitals, made orthogonal by Löwdin's method, and our own script averages over energy, so counts and shares are approximate.", "A shell's centre is the mean energy of the middle 80% of its filled states, over all its element's atoms, and its marks are the means around their 10% and 90% points. Its count includes its share of the bonds, so a formally empty shell has one too.", "Energies are from the Fermi level, and states are counted down to −12 eV, or −17 for Nb 4d. A shell may have gaps between its marks, so its centre is a mean and needn't be a level. Weight in a distant band can pull a mark far out, and the centre too.", "Densities of states are of both spins, and are converged to about 5%, except beside narrow peaks and in dips. Those at the Fermi level are averaged over about 0.1 eV, so beside a steep edge they take in its tail.", "The rest of the states lies in shells that aren't named, such as most elements' outer s, or in no orbital, as between the atoms. Most metals' empty p shells aren't projected on, so their neighbours' counts and shares take in part of that weight.", "The remaining notes are on the crystal's structure and ground state.", "r²SCAN can give a metal moments that are too large, or that the real one lacks, and can choose the wrong order.", "r²SCAN's large moments on Mn made several metals' volumes over 5% too large in our tests."], "caution": "The crystal's structure or ground state is in some doubt; see the notes after the results.", "structure": {"cell": {"a": 5.001, "c": 24.087}, "sites": [["Nb", "3a", 0, 0, 0], ["Nb", "6c", 0, 0, 0.1409], ["Mn", "3b", 0, 0, 0.5], ["Mn", "6c", 0, 0, 0.3366], ["Mn", "18h", 0.1617, 0.8383, 0.2479]], "relaxed_in": "r²SCAN", "starting_structure": "a calculated one from the Alexandria database"}, "values": {"filled_shells": {"Nb 4d": {"electrons_per_atom": 4.4, "centre_eV": -2.03, "lower_mark_eV": -4.4, "upper_mark_eV": -0.5}, "Mn 3d": {"electrons_per_atom": 5.7, "centre_eV": -2.97, "lower_mark_eV": -4.4, "upper_mark_eV": -1.0}}, "states_at_the_fermi_level_per_eV_per_atom": 0.71, "mean_states_per_eV_per_atom_in_ranges_from_the_fermi_level": {"−1.5 to 0 eV": 0.95, "−0.3 to 0 eV": 0.73, "0 to 0.3 eV": 0.86, "0 to 1.5 eV": 1.19}, "shares_at_the_fermi_level_percent": {"Mn 3d": 60, "Nb 4d": 30, "the rest": 11}, "states_at_the_fermi_level_per_eV_per_atom_of_its_element": {"Nb 4d": 0.86, "Mn 3d": 0.57}}, "ground_state": {"method": "r²SCAN", "program": "our DFT code", "energy_above_hull_meV_per_atom": 122, "magnetic_order": "antiferromagnetic"}, "notes_on_the_results": {"notes": ["Within 1.5 eV of the Fermi level the density of states, per eV and atom and averaged over about 0.1 eV, is highest (1.45) at +0.50 eV. Within 1.5 eV of the Fermi level it is lowest (0.64) at −0.10 eV.", "The remaining notes are on the crystal's structure and ground state.", "Another structure of this formula, one built by analogy with a form of NbNi₃, in space group Pmmn, lies 21 meV per atom below the crystal.", "In its magnetic order, a distortion strains the crystal by up to 1.5% and shifts atoms by up to 0.09 Å, which is averaged out in the structure that is given."]}, "run_times": {"this_property": ["Our DFT code, r²SCAN single point with density of states (24 atoms, 320 k-points, 1,568-point k-mesh for the density of states, spin-polarised): 7.6 min on 16 vCPUs (Intel Xeon)."]}}